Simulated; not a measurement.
{"series": "surface segregation, as the face changes (dopant: Sc; its sublattice: cation sites; crystal: AlN; cover: none)", "what_changes": "the face", "about": "These values are gathered from the members' own records, and the series may have further members that aren't given here. A pair of members is compared in the methods that have both. The methods disagree on it if two put it in opposite orders, each by more than any stated margin, and it's otherwise too close to tell if one is within that margin. Signs are counted likewise. A percentage is null where the mean size is within the margin. Agreement between methods doesn't show that they're right.", "quantities": [{"quantity": "the segregation energy from a deep layer to the lowest site in the outermost layer of the atoms that it replaces, with any cover left in place, in eV", "methods_and_checks": ["Plane-wave PAW DFT on slabs in the DFT code, with no zero-point terms. The structures were relaxed with r²SCAN+rVV10, and any other method is a single point on those. This sort of step missed our check against measurements. Against 6 measured segregation enthalpies on Si(001) and Ge(001), r²SCAN+rVV10 was off by 0.29 eV on average (53% of their mean size), and too low in 4. On the same structures the error was 0.30 eV (53%) in HSE06-D3(BJ), 0.26 eV (47%) in rev-vdW-DF2, 0.28 eV (51%) in RPBE. Of 9 differences over 0.3 eV between those cases, r²SCAN+rVV10 had the right sign in 8, and was off by 0.39 eV (72%) on average. The references are all one laboratory's, from growth that may not have reached equilibrium, and no compound was checked. RPBE has no dispersion term, so can put a state that dispersion binds, as it does a large adsorbed molecule, far too high. The methods' agreement is therefore also counted without it. "], "members": [{"member": "(000-1)-2×2 with metal adatoms", "r²SCAN+rVV10": -1.87, "HSE06-D3(BJ)": -1.72, "rev-vdW-DF2": -1.85, "RPBE": -1.99, "ωB97M-V": -1.84}, {"member": "(0001)-2×2 with metal adatoms", "note": "Its own record lists a doubt.", "r²SCAN+rVV10": 0.64, "HSE06-D3(BJ)": 0.76, "rev-vdW-DF2": 0.58, "RPBE": 0.44, "ωB97M-V": 0.41}, {"member": "(10-10)", "r²SCAN+rVV10": -1.13, "HSE06-D3(BJ)": -1.03, "rev-vdW-DF2": -1.1, "RPBE": -1.16, "ωB97M-V": -1.09}], "agreement": {"margin": 0.03, "all methods but RPBE": {"on_each_member's_sign": {"agree": 3, "disagree": 0}, "on_each_pair's_order": {"agree": 3, "disagree": 0}}, "all methods": {"on_each_member's_sign": {"agree": 3, "disagree": 0}, "on_each_pair's_order": {"agree": 3, "disagree": 0}}, "HSE06-D3(BJ) against r²SCAN+rVV10": {"on_each_member's_sign": {"agree": 3, "disagree": 0}, "on_each_pair's_order": {"agree": 3, "disagree": 0}, "mean_difference": 0.123, "mean_absolute_difference_as_percent_of_the_mean_size": 10.2, "mean_absolute_difference_in_changes_between_members_as_percent_of_their_mean_size": 2.0}, "rev-vdW-DF2 against r²SCAN+rVV10": {"on_each_member's_sign": {"agree": 3, "disagree": 0}, "on_each_pair's_order": {"agree": 3, "disagree": 0}, "mean_difference": -0.00333, "mean_absolute_difference_as_percent_of_the_mean_size": 3.0, "mean_absolute_difference_in_changes_between_members_as_percent_of_their_mean_size": 3.6}, "ωB97M-V against r²SCAN+rVV10": {"on_each_member's_sign": {"agree": 3, "disagree": 0}, "on_each_pair's_order": {"agree": 3, "disagree": 0}, "mean_difference": -0.0533, "mean_absolute_difference_as_percent_of_the_mean_size": 8.2, "mean_absolute_difference_in_changes_between_members_as_percent_of_their_mean_size": 10.8}, "RPBE against r²SCAN+rVV10": {"on_each_member's_sign": {"agree": 3, "disagree": 0}, "on_each_pair's_order": {"agree": 3, "disagree": 0}, "mean_difference": -0.117, "mean_absolute_difference_as_percent_of_the_mean_size": 9.6, "mean_absolute_difference_in_changes_between_members_as_percent_of_their_mean_size": 6.8}}}, {"quantity": "the segregation energy from a deep layer to the lowest site in the second outermost layer of the atoms that it replaces, with any cover left in place, in eV", "methods_and_checks": ["Plane-wave PAW DFT on slabs in the DFT code, with no zero-point terms. The structures were relaxed with r²SCAN+rVV10, and any other method is a single point on those. This sort of step missed our check against measurements. Against 6 measured segregation enthalpies on Si(001) and Ge(001), r²SCAN+rVV10 was off by 0.29 eV on average (53% of their mean size), and too low in 4. On the same structures the error was 0.30 eV (53%) in HSE06-D3(BJ), 0.26 eV (47%) in rev-vdW-DF2, 0.28 eV (51%) in RPBE. Of 9 differences over 0.3 eV between those cases, r²SCAN+rVV10 had the right sign in 8, and was off by 0.39 eV (72%) on average. The references are all one laboratory's, from growth that may not have reached equilibrium, and no compound was checked. RPBE has no dispersion term, so can put a state that dispersion binds, as it does a large adsorbed molecule, far too high. The methods' agreement is therefore also counted without it. "], "members": [{"member": "(000-1)-2×2 with metal adatoms", "r²SCAN+rVV10": -1.41, "HSE06-D3(BJ)": -1.4, "rev-vdW-DF2": -1.31, "RPBE": -1.34, "ωB97M-V": -1.5}, {"member": "(0001)-2×2 with metal adatoms", "note": "Its own record lists a doubt.", "r²SCAN+rVV10": -1.78, "HSE06-D3(BJ)": -1.67, "rev-vdW-DF2": -1.57, "RPBE": -1.66, "ωB97M-V": -1.72}, {"member": "(10-10)", "r²SCAN+rVV10": -0.14, "HSE06-D3(BJ)": -0.11, "rev-vdW-DF2": -0.13, "RPBE": -0.15, "ωB97M-V": -0.14}], "agreement": {"margin": 0.03, "all methods but RPBE": {"on_each_member's_sign": {"agree": 3, "disagree": 0}, "on_each_pair's_order": {"agree": 3, "disagree": 0}}, "all methods": {"on_each_member's_sign": {"agree": 3, "disagree": 0}, "on_each_pair's_order": {"agree": 3, "disagree": 0}}, "HSE06-D3(BJ) against r²SCAN+rVV10": {"on_each_member's_sign": {"agree": 3, "disagree": 0}, "on_each_pair's_order": {"agree": 3, "disagree": 0}, "mean_difference": 0.05, "mean_absolute_difference_as_percent_of_the_mean_size": 4.5, "mean_absolute_difference_in_changes_between_members_as_percent_of_their_mean_size": 6.1}, "rev-vdW-DF2 against r²SCAN+rVV10": {"on_each_member's_sign": {"agree": 3, "disagree": 0}, "on_each_pair's_order": {"agree": 3, "disagree": 0}, "mean_difference": 0.107, "mean_absolute_difference_as_percent_of_the_mean_size": 9.6, "mean_absolute_difference_in_changes_between_members_as_percent_of_their_mean_size": 12.2}, "ωB97M-V against r²SCAN+rVV10": {"on_each_member's_sign": {"agree": 3, "disagree": 0}, "on_each_pair's_order": {"agree": 3, "disagree": 0}, "mean_difference": -0.01, "mean_absolute_difference_as_percent_of_the_mean_size": 4.5, "mean_absolute_difference_in_changes_between_members_as_percent_of_their_mean_size": 9.1}, "RPBE against r²SCAN+rVV10": {"on_each_member's_sign": {"agree": 3, "disagree": 0}, "on_each_pair's_order": {"agree": 3, "disagree": 0}, "mean_difference": 0.06, "mean_absolute_difference_as_percent_of_the_mean_size": 6.0, "mean_absolute_difference_in_changes_between_members_as_percent_of_their_mean_size": 7.9}}}]}